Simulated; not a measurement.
{"formula": "Zr6MnIr5", "space_group": "Cmmm", "property": "electric field gradients and quadrupole couplings", "method": {"name": "r²SCAN", "program": "dft", "known_error": "In our tests on 74 crystals, none a known magnet or with a U, 83 quadrupole couplings lay typically 10% from the measured ones, but small ones can be far off, and in four salts with nearly degenerate d orbitals Fe's Mössbauer splittings were mostly 1.6 to 3 times too large."}, "notes": ["Spin–orbit coupling is left out, which can move the gradients at and beside Ir. In our tests it moved some heavy elements' by next to nothing, and Bi's in Bi₂Se₃ by over half.", "The gradients are those of the magnetic state, whose order, uneven filling of the orbitals or slight distortion can give a site a gradient or an asymmetry that the structure's symmetry forbids. An NQR line leaves out the hyperfine field of that order, which would split it.", "The remaining notes are on the crystal's structure and ground state.", "r²SCAN can give a metal moments that are too large, or that the real one lacks, and can choose the wrong order."], "caution": "Some of these results are doubtful; see the notes after them.", "values": {"sites": null}, "structure": {"cell": {"a": 4.618, "b": 13.862, "c": 6.681}, "sites": [["Zr", "4k", 0, 0, 0.2505], ["Zr", "8n", 0, 0.3332, 0.2495], ["Mn", "2b", 0.5, 0, 0], ["Ir", "2c", 0.5, 0, 0.5], ["Ir", "4i", 0, 0.1637, 0], ["Ir", "4j", 0, 0.1706, 0.5]], "relaxed_in": "r²SCAN", "starting_structure": "a calculated one from the Alexandria database"}, "ground_state": {"method": "r²SCAN", "program": "dft", "energy_above_hull_meV_per_atom": 117, "magnetic_order": "antiferromagnetic"}, "notes_on_the_results": {"notes": ["The gradients are for atoms at rest. Vzz is the tensor's principal value of largest size, in 10²¹ V/m², and η its asymmetry. C_Q is the size of eQVzz/h, for ¹⁹¹Ir, which has spin 3/2 and Q = +816 mb (Stone, IAEA, INDC(NDS)-0833, 2021). A site's number counts its element's sites in the structure's order. None is given as a value, since a gradient at Ir didn't settle.", "At Ir1, Vzz = −14.2 along c and η = 0.05, so ¹⁹¹Ir has C_Q = 280 MHz and its NQR line at 140 MHz.", "At Ir2, Vzz = +8.61 along c and η = 0.08, so ¹⁹¹Ir has C_Q = 170 MHz and its NQR line at 85.0 MHz.", "The gradient at Ir3 didn't settle, since its Vzz of about +1.54 changes by 0.66 on a coarser mesh of k-points.", "By Löwdin's projections, Ir1's d orbitals hold 8.02 electrons, and dxy + dx²−y² − (dxz + dyz)/2 − dz² is +0.05, with z along the axis of Vzz; Ir2's d orbitals hold 8.00 electrons, and dxy + dx²−y² − (dxz + dyz)/2 − dz² is −0.08, with z along the axis of Vzz. These counts move charge from anions to cations, so they compare only between sites with like neighbours, and to about 0.03 electron. A positive imbalance makes Vzz more positive, but uneven p orbitals, which aren't counted, often outweigh it.", "Vzz at other sites: Zr1 +0.87, Zr2 +1.29, Mn +1.83.", "At another element's site that isn't called unsure, a coarser mesh of k-points may change the gradient by up to a quarter, or by 0.04 × 10²¹ V/m² where it is small."]}, "run_times": {"this_property": ["r²SCAN single point with electric field gradients, 2 runs (24 atoms, spin-polarised, 800 eV cutoff): 15 min (216 k-points) and 37 min (420 k-points) on 16 vCPUs (Intel Xeon).", "r²SCAN single point (24 atoms, 216 k-points, spin-polarised): 98 s on 16 vCPUs (AMD EPYC).", "Together these used 14 vCPU-hours."]}}